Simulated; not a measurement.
{"pair": "Si–Fe", "atomic_numbers": [14, 26], "series": ["Short-range repulsion between Si and another atom", "Short-range repulsion between Fe and another atom"], "about": "The energy of two neutral atoms as they're pushed together, over that of the separate atoms in the same method. It sets how an ion scatters and slows in plasma etching, sputtering and implantation. Each value is that of the lowest electronic state found with the nuclei at rest. A real collision can be too fast to stay in that state, and can eject electrons, and in a solid the neighbours change the last few eV.", "method": "All-electron calculations in PySCF, spin-unrestricted, with scalar relativity (spin-free X2C), Gaussian nuclei, density fitting and no spin–orbit coupling. The basis is Dyall's uncontracted all-electron triple-zeta one, to which we added even-tempered diffuse functions, and d and f functions in its gaps. It has no counterpoise correction. Of the functionals, r²SCAN is the main one, and only ωB97M-V has a term for dispersion.", "search": "At each distance r²SCAN searched the spins and the numbers of filled σ, π, δ and φ orbitals, in the like double-zeta basis, with real orbitals and the symmetry C2v. It moved one electron at a time, tried the neighbouring distances' configurations and orbitals, and tried opposite spins on the two atoms. The other methods ranked up to twelve of its configurations within 2 eV of its lowest, in that basis. Its own lowest few and each of theirs were then run in the triple-zeta basis, where each method gives its lowest. They all start from r²SCAN's orbitals, so they can miss a state that it puts higher or lacks, as where Hartree–Fock would part the two spins further, or slide into another of the same symmetry. No solution's stability was tested, so one may be a saddle point, and too high. For each free atom, up to eight within 2 eV were run in every method. A d-block atom was also run from every high-spin filling of its s and d orbitals, and of their hybrids. Under about 100 eV, Hartree–Fock then made a like search of its own for the pair, and gives the lower of its two results. MP2 and CCSD(T) weren't run on that search's states.", "correlated_methods": "CCSD(T) is unrestricted MP2 in the triple-zeta basis, plus the difference between CCSD(T) and MP2 in the double-zeta one, without its highest empty orbitals. For the pair it's the lowest over the configurations that are lowest in r²SCAN, ωB97M-V or MP2. A run with an amplitude over 0.6 has broken down, and isn't counted, for the pair or for an atom. CCSD(T) also needs the same Hartree–Fock determinant in both bases. So under 100 eV it isn't given where a jump in the difference between their MP2 correlation energies suggests otherwise, as at about 0.2% of points. MP2 and CCSD(T) correlate the outer 36 of the 40 electrons, and are given only at distances where a gap still lies between those and the rest. In MP2 tests of four heavy pairs that freeze shallow shells, that raised the repulsion by up to 4% at 20 to 110 eV, and by up to 16% at a few eV.", "formulas": "ZBL, Kr–C and Molière aren't calculations of this pair. They're the general screened Coulomb formulas that simulators of sputtering and implantation use, with the last two on Firsov's screening length, as in SDTrimSP's manual (Mutzke et al., report IPP 2019-02).", "numerical_checks": "A sample of 89 pairs was searched again, about twice as widely. Atoms with open d shells are the hardest to search, and there is one such atom in 39 of those pairs, and two in 14. Of the sample's 1845 distances, the second search was over 0.05 eV lower at 5 (at worst by 0.08 eV, for Mg–La at 2.2 Å, or 4% of its energy of 2.11 eV), and the first at 4 (at worst by 0.12 eV, for Br–Zr at 2 Å, or 7.1% of its energy of -1.67 eV). At 24 test geometries of 12 pairs, a much finer grid, exact integrals on the same density, and dropping fewer nearly dependent functions each moved r²SCAN's repulsion by at most 0.004 eV, and at most 0.7%.", "lab_check": "This sort of pair hasn't been checked against measurements, which we have only for pairs of noble gases. Pairs of noble gases missed our check against 26 curves of 14 pairs, which were fitted to the scattering of fast beams between 1954 and 1974, and mostly come from one review (Leonas, Sov. Phys. Usp. 15, 266 (1973)). At the middles of those curves, from 0.4 to 78 eV, r²SCAN's closest approach is off by a mean 5.4% (the mark was 5%, the signed mean is +3.7% and the worst 13%), CCSD(T)'s by 5.4% and the ZBL formula's by 9.7%. In its changes between pairs, of a mean 0.61 Å, r²SCAN is off by 21% (the mark was a third), with the right sign in 219 of the 222 over 0.1 Å.", "doubts": ["Some of these results are doubtful; see the notes after them."], "free_atoms_in_r²SCAN": {"Si": {"spin": 2, "highest_filled_level_eV": -4.9}, "Fe": {"spin": 4, "highest_filled_level_eV": -4.53}}, "energies_eV": [{"distance_Å": 0.2, "r²SCAN": 7001.4, "LDA": 6987.2, "PBE0": 6998.9, "ωB97M-V": 7002.8, "Hartree–Fock": 7006.0, "MP2": 7000.1, "CCSD(T)": 7000.9, "ZBL": 6996.8, "Kr–C": 7162.0, "Molière": 6917.9}, {"distance_Å": 0.25, "r²SCAN": 4477.8, "LDA": 4464.5, "PBE0": 4475.7, "ωB97M-V": 4479.0, "Hartree–Fock": 4484.4, "MP2": 4478.0, "CCSD(T)": 4478.9, "ZBL": 4369.8, "Kr–C": 4535.3, "Molière": 4447.3}, {"distance_Å": 0.3, "r²SCAN": 2936.2, "LDA": 2925.6, "PBE0": 2934.5, "ωB97M-V": 2936.9, "Hartree–Fock": 2941.5, "MP2": 2935.5, "CCSD(T)": 2936.5, "ZBL": 2884.7, "Kr–C": 3037.3, "Molière": 3049.3}, {"distance_Å": 0.35, "r²SCAN": 1981.4, "LDA": 1972.5, "PBE0": 1980.0, "ωB97M-V": 1981.9, "Hartree–Fock": 1985.7, "MP2": 1980.1, "CCSD(T)": 1981.1, "ZBL": 1984.0, "Kr–C": 2115.9, "Molière": 2188.8}, {"distance_Å": 0.4, "r²SCAN": 1385.1, "LDA": 1377.0, "PBE0": 1384.2, "ωB97M-V": 1385.6, "Hartree–Fock": 1390.5, "MP2": 1384.2, "CCSD(T)": 1385.3, "ZBL": 1408.8, "Kr–C": 1518.3, "Molière": 1624.3}, {"distance_Å": 0.45, "r²SCAN": 998.3, "LDA": 990.4, "PBE0": 997.9, "ωB97M-V": 999.0, "Hartree–Fock": 1006.2, "MP2": 997.7, "CCSD(T)": 999.4, "ZBL": 1026.6, "Kr–C": 1115.4, "Molière": 1235.6}, {"distance_Å": 0.5, "r²SCAN": 736.8, "LDA": 729.5, "PBE0": 736.5, "ωB97M-V": 737.7, "Hartree–Fock": 745.0, "MP2": 736.7, "CCSD(T)": 738.4, "ZBL": 764.2, "Kr–C": 835.3, "Molière": 957.5}, {"distance_Å": 0.6, "r²SCAN": 427.3, "LDA": 421.5, "PBE0": 427.0, "ωB97M-V": 428.1, "Hartree–Fock": 434.3, "MP2": 426.9, "CCSD(T)": 428.6, "ZBL": 445.4, "Kr–C": 490.8, "Molière": 598.2}, {"distance_Å": 0.7, "r²SCAN": 260.2, "LDA": 255.8, "PBE0": 260.2, "ωB97M-V": 260.9, "Hartree–Fock": 266.5, "MP2": 259.9, "CCSD(T)": 261.5, "ZBL": 273.4, "Kr–C": 302.8, "Molière": 387.5}, {"distance_Å": 0.8, "r²SCAN": 155.5, "LDA": 151.5, "PBE0": 155.7, "ωB97M-V": 156.3, "Hartree–Fock": 161.8, "MP2": 154.7, "CCSD(T)": 156.6, "ZBL": 174.4, "Kr–C": 194.1, "Molière": 257.1}, {"distance_Å": 0.9, "r²SCAN": 91.87, "LDA": 88.08, "PBE0": 92.34, "ωB97M-V": 92.74, "Hartree–Fock": 98.87, "MP2": 90.55, "CCSD(T)": 92.8, "ZBL": 114.5, "Kr–C": 128.2, "Molière": 173.6}, {"distance_Å": 1.0, "r²SCAN": 54.85, "LDA": 51.27, "PBE0": 55.62, "ωB97M-V": 55.76, "Hartree–Fock": 61.87, "MP2": 53.08, "CCSD(T)": 55.78, "ZBL": 77.06, "Kr–C": 86.61, "Molière": 118.8}, {"distance_Å": 1.1, "r²SCAN": 33.59, "LDA": 30.26, "PBE0": 34.54, "ωB97M-V": 34.56, "Hartree–Fock": 40.22, "MP2": 30.92, "ZBL": 52.88, "Kr–C": 59.63, "Molière": 82.09}, {"distance_Å": 1.2, "r²SCAN": 20.64, "LDA": 18.08, "PBE0": 21.52, "ωB97M-V": 21.61, "Hartree–Fock": 26.7, "MP2": 17.16, "CCSD(T)": 21.89, "ZBL": 36.92, "Kr–C": 41.67, "Molière": 57.22}, {"distance_Å": 1.3, "r²SCAN": 12.32, "LDA": 10.03, "PBE0": 13.14, "ωB97M-V": 13.23, "Hartree–Fock": 18.23, "MP2": 10.3, "CCSD(T)": 13.29, "ZBL": 26.17, "Kr–C": 29.46, "Molière": 40.17}, {"distance_Å": 1.4, "r²SCAN": 6.921, "LDA": 4.775, "PBE0": 7.734, "ωB97M-V": 7.833, "Hartree–Fock": 12.67, "MP2": 4.984, "CCSD(T)": 7.874, "ZBL": 18.81, "Kr–C": 21.02, "Molière": 28.37}, {"distance_Å": 1.5, "r²SCAN": 3.371, "LDA": 1.315, "PBE0": 4.224, "ωB97M-V": 4.353, "Hartree–Fock": 8.848, "MP2": 1.313, "CCSD(T)": 4.32, "ZBL": 13.69, "Kr–C": 15.12, "Molière": 20.13}, {"distance_Å": 1.6, "r²SCAN": 1.04, "LDA": -0.995, "PBE0": 1.755, "ωB97M-V": 1.854, "Hartree–Fock": 5.852, "MP2": 0.453, "CCSD(T)": 1.979, "ZBL": 10.08, "Kr–C": 10.94, "Molière": 14.35}, {"distance_Å": 1.8, "r²SCAN": -1.563, "LDA": -3.325, "PBE0": -0.958, "ωB97M-V": -0.755, "Hartree–Fock": 2.155, "MP2": -2.619, "CCSD(T)": -0.73, "ZBL": 5.649, "Kr–C": 5.82, "Molière": 7.38}, {"distance_Å": 2.0, "r²SCAN": -2.562, "LDA": -3.986, "PBE0": -1.98, "ωB97M-V": -1.665, "Hartree–Fock": 0.321, "MP2": -1.136, "CCSD(T)": -1.661, "ZBL": 3.286, "Kr–C": 3.143, "Molière": 3.841}], "closest_approach": {"about": "The turning point of a head-on collision with that energy in the centre-of-mass frame, by interpolating each method's energies.", "values": [{"energy_eV": 1, "distance_Å": {"r²SCAN": 1.602, "LDA": 1.511, "PBE0": 1.641, "ωB97M-V": 1.647, "Hartree–Fock": 1.895, "MP2": 1.53, "CCSD(T)": 1.654, "ZBL": 2.484, "Kr–C": 2.382, "Molière": 2.422}, "formulas'_errors_in_%_of_r²SCAN's_distance": {"ZBL": 55.0, "Kr–C": 48.6, "Molière": 51.2}, "of_the_methods_but_Hartree–Fock": {"spread_in_%_of_r²SCAN's_distance": 8.9, "against_ZBL": "all stop the atoms closer together"}}, {"energy_eV": 3, "distance_Å": {"r²SCAN": 1.513, "LDA": 1.446, "PBE0": 1.545, "ωB97M-V": 1.549, "Hartree–Fock": 1.743, "MP2": 1.443, "CCSD(T)": 1.552, "ZBL": 2.035, "Kr–C": 2.015, "Molière": 2.077}, "formulas'_errors_in_%_of_r²SCAN's_distance": {"ZBL": 34.5, "Kr–C": 33.2, "Molière": 37.2}, "of_the_methods_but_Hartree–Fock": {"spread_in_%_of_r²SCAN's_distance": 7.2, "against_ZBL": "all stop the atoms closer together"}}, {"energy_eV": 10, "distance_Å": {"r²SCAN": 1.338, "LDA": 1.301, "PBE0": 1.353, "ωB97M-V": 1.354, "Hartree–Fock": 1.467, "MP2": 1.305, "CCSD(T)": 1.355, "ZBL": 1.603, "Kr–C": 1.628, "Molière": 1.708}, "formulas'_errors_in_%_of_r²SCAN's_distance": {"ZBL": 19.8, "Kr–C": 21.7, "Molière": 27.7}, "of_the_methods_but_Hartree–Fock": {"spread_in_%_of_r²SCAN's_distance": 4.1, "against_ZBL": "all stop the atoms closer together"}}, {"energy_eV": 30, "distance_Å": {"r²SCAN": 1.123, "LDA": 1.102, "PBE0": 1.13, "ωB97M-V": 1.13, "Hartree–Fock": 1.171, "MP2": 1.105, "CCSD(T)": 1.132, "ZBL": 1.26, "Kr–C": 1.295, "Molière": 1.384}, "formulas'_errors_in_%_of_r²SCAN's_distance": {"ZBL": 12.1, "Kr–C": 15.2, "Molière": 23.2}, "of_the_methods_but_Hartree–Fock": {"spread_in_%_of_r²SCAN's_distance": 2.7, "against_ZBL": "all stop the atoms closer together"}}, {"energy_eV": 100, "distance_Å": {"r²SCAN": 0.884, "LDA": 0.877, "PBE0": 0.885, "ωB97M-V": 0.885, "Hartree–Fock": 0.898, "MP2": 0.881, "CCSD(T)": 0.886, "ZBL": 0.934, "Kr–C": 0.963, "Molière": 1.046}, "formulas'_errors_in_%_of_r²SCAN's_distance": {"ZBL": 5.6, "Kr–C": 8.9, "Molière": 18.4}, "of_the_methods_but_Hartree–Fock": {"spread_in_%_of_r²SCAN's_distance": 1.0, "against_ZBL": "all stop the atoms closer together"}}, {"energy_eV": 300, "distance_Å": {"r²SCAN": 0.671, "LDA": 0.668, "PBE0": 0.671, "ωB97M-V": 0.672, "Hartree–Fock": 0.676, "MP2": 0.671, "CCSD(T)": 0.672, "ZBL": 0.68, "Kr–C": 0.702, "Molière": 0.762}, "formulas'_errors_in_%_of_r²SCAN's_distance": {"ZBL": 1.3, "Kr–C": 4.6, "Molière": 13.5}, "of_the_methods_but_Hartree–Fock": {"spread_in_%_of_r²SCAN's_distance": 0.6, "against_ZBL": "all stop the atoms closer together"}}, {"energy_eV": 1000, "distance_Å": {"r²SCAN": 0.4497, "LDA": 0.4485, "PBE0": 0.4497, "ωB97M-V": 0.4498, "Hartree–Fock": 0.451, "MP2": 0.4496, "CCSD(T)": 0.4499, "ZBL": 0.4543, "Kr–C": 0.4685, "Molière": 0.4913}, "formulas'_errors_in_%_of_r²SCAN's_distance": {"ZBL": 1.0, "Kr–C": 4.2, "Molière": 9.2}, "of_the_methods_but_Hartree–Fock": {"spread_in_%_of_r²SCAN's_distance": 0.3, "against_ZBL": "all stop the atoms closer together"}}, {"energy_eV": 3000, "distance_Å": {"r²SCAN": 0.2974, "LDA": 0.2969, "PBE0": 0.2973, "ωB97M-V": 0.2974, "Hartree–Fock": 0.2976, "MP2": 0.2973, "CCSD(T)": 0.2974, "ZBL": 0.295, "Kr–C": 0.3016, "Molière": 0.3023}, "formulas'_errors_in_%_of_r²SCAN's_distance": {"ZBL": -0.8, "Kr–C": 1.4, "Molière": 1.7}, "of_the_methods_but_Hartree–Fock": {"spread_in_%_of_r²SCAN's_distance": 0.2, "against_ZBL": "all stop the atoms farther apart"}}]}, "momentum_transfer_cross_section": {"about": "The classical scattering integral of 1 − cos θ over the impact area, at that energy in the centre-of-mass frame, by our own quadrature. A calculated curve counts only where it's positive, so the pair's attraction is left out. The nuclear stopping is the energy that the moving atom loses to one at rest, integrated over the impact area, and so is that area times half its loss in a head-on collision. It's for the elements' mean masses, and leaves out electronic stopping.", "values": [{"energy_eV": 100, "area_Å²": {"r²SCAN": 2.87, "LDA": 2.81, "PBE0": 2.88, "ωB97M-V": 2.88, "Hartree–Fock": 2.99, "MP2": 2.84, "CCSD(T)": 2.88, "ZBL": 3.31, "Kr–C": 3.52, "Molière": 4.12}, "formulas'_errors_in_%_of_r²SCAN's_area": {"ZBL": 15.4, "Kr–C": 22.8, "Molière": 43.7}, "nuclear_stopping": {"Si on Fe": {"energy_in_the_laboratory_eV": 150, "eV_Å²": {"r²SCAN": 192.0, "ZBL": 222.0}}, "Fe on Si": {"energy_in_the_laboratory_eV": 299, "eV_Å²": {"r²SCAN": 382.0, "ZBL": 441.0}}}}, {"energy_eV": 300, "area_Å²": {"r²SCAN": 1.74, "LDA": 1.72, "PBE0": 1.74, "ωB97M-V": 1.74, "Hartree–Fock": 1.76, "MP2": 1.74, "CCSD(T)": 1.74, "ZBL": 1.82, "Kr–C": 1.94, "Molière": 2.31}, "formulas'_errors_in_%_of_r²SCAN's_area": {"ZBL": 4.8, "Kr–C": 11.7, "Molière": 32.5}, "nuclear_stopping": {"Si on Fe": {"energy_in_the_laboratory_eV": 451, "eV_Å²": {"r²SCAN": 350.0, "ZBL": 366.0}}, "Fe on Si": {"energy_in_the_laboratory_eV": 897, "eV_Å²": {"r²SCAN": 695.0, "ZBL": 728.0}}}}, {"energy_eV": 1000, "area_Å²": {"r²SCAN": 0.84, "LDA": 0.835, "PBE0": 0.84, "ωB97M-V": 0.841, "Hartree–Fock": 0.845, "MP2": 0.841, "CCSD(T)": 0.841, "ZBL": 0.856, "Kr–C": 0.912, "Molière": 1.04}, "formulas'_errors_in_%_of_r²SCAN's_area": {"ZBL": 1.8, "Kr–C": 8.5, "Molière": 24.0}, "nuclear_stopping": {"Si on Fe": {"energy_in_the_laboratory_eV": 1503, "eV_Å²": {"r²SCAN": 562.0, "ZBL": 573.0}}, "Fe on Si": {"energy_in_the_laboratory_eV": 2988, "eV_Å²": {"r²SCAN": 1120.0, "ZBL": 1140.0}}}}, {"energy_eV": 3000, "area_Å²": {"r²SCAN": 0.383, "LDA": 0.382, "PBE0": 0.383, "ωB97M-V": 0.384, "Hartree–Fock": 0.384, "MP2": 0.384, "CCSD(T)": 0.383, "ZBL": 0.384, "Kr–C": 0.405, "Molière": 0.427}, "formulas'_errors_in_%_of_r²SCAN's_area": {"ZBL": 0.1, "Kr–C": 5.7, "Molière": 11.3}, "nuclear_stopping": {"Si on Fe": {"energy_in_the_laboratory_eV": 4509, "eV_Å²": {"r²SCAN": 770.0, "ZBL": 770.0}}, "Fe on Si": {"energy_in_the_laboratory_eV": 8965, "eV_Å²": {"r²SCAN": 1530.0, "ZBL": 1530.0}}}}]}, "electronic_states": {"about": "In r²SCAN. The screening is the energy as a share of the bare nuclei's repulsion. The spin is the excess of electrons with one spin over those with the other, or 2S. Where S² is well over S(S + 1), the determinant mixes several spin states, and its spin needn't be the true ground state's. Other methods' spins are given where their lowest configuration's differs. A dipole is positive if the second atom's end is. The next configuration's energy is over the lowest's, and is given only where one that was run lies within 1 eV. It has to differ in its numbers of σ, π, δ or φ electrons, or of doubly filled orbitals.", "values": [{"distance_Å": 0.2, "screening": 0.267, "electrons": "18 σ, 18 π, 4 δ", "spin": 2, "S²": 2.01, "highest_filled_level_eV": -4.71, "dipole_D": -4.1, "starts_tried": 10}, {"distance_Å": 0.25, "screening": 0.214, "electrons": "19 σ, 17 π, 4 δ", "spin": 2, "S²": 2.01, "highest_filled_level_eV": -3.17, "dipole_D": -3.09, "spin_in_other_methods": {"LDA": 0}, "next_configuration_eV": 0.34, "starts_tried": 9}, {"distance_Å": 0.3, "screening": 0.168, "electrons": "20 σ, 16 π, 4 δ", "spin": 0, "S²": 0.0, "highest_filled_level_eV": -5.55, "dipole_D": -0.98, "starts_tried": 6}, {"distance_Å": 0.35, "screening": 0.132, "electrons": "20 σ, 16 π, 4 δ", "spin": 0, "S²": 0.0, "highest_filled_level_eV": -5.47, "dipole_D": -0.7, "starts_tried": 5}, {"distance_Å": 0.4, "screening": 0.106, "electrons": "20 σ, 16 π, 4 δ", "spin": 0, "S²": 0.0, "highest_filled_level_eV": -5.23, "dipole_D": -0.67, "starts_tried": 6}, {"distance_Å": 0.45, "screening": 0.0857, "electrons": "20 σ, 16 π, 4 δ", "spin": 0, "S²": 0.0, "highest_filled_level_eV": -4.69, "dipole_D": -1.19, "starts_tried": 8}, {"distance_Å": 0.5, "screening": 0.0703, "electrons": "19 σ, 17 π, 4 δ", "spin": 2, "S²": 2.0, "highest_filled_level_eV": -4.2, "dipole_D": 0.55, "next_configuration_eV": 0.7, "starts_tried": 11}, {"distance_Å": 0.6, "screening": 0.0489, "electrons": "18 σ, 18 π, 4 δ", "spin": 2, "S²": 2.01, "highest_filled_level_eV": -4.53, "dipole_D": 2.86, "starts_tried": 11}, {"distance_Å": 0.7, "screening": 0.0348, "electrons": "18 σ, 18 π, 4 δ", "spin": 2, "S²": 2.01, "highest_filled_level_eV": -4.86, "dipole_D": 1.96, "next_configuration_eV": 0.96, "starts_tried": 11}, {"distance_Å": 0.8, "screening": 0.0237, "electrons": "19 σ, 17 π, 4 δ", "spin": 2, "S²": 2.01, "highest_filled_level_eV": -4.2, "dipole_D": 2.36, "next_configuration_eV": 0.48, "starts_tried": 18}, {"distance_Å": 0.9, "screening": 0.0158, "electrons": "19 σ, 17 π, 4 δ", "spin": 2, "S²": 2.01, "highest_filled_level_eV": -3.72, "dipole_D": 2.44, "spin_in_other_methods": {"LDA": 0, "ωB97M-V": 0, "MP2": 0, "CCSD(T)": 0}, "next_configuration_eV": 0.15, "starts_tried": 23}, {"distance_Å": 1.0, "screening": 0.0105, "electrons": "20 σ, 16 π, 4 δ", "spin": 0, "S²": 0.0, "highest_filled_level_eV": -3.7, "dipole_D": 3.57, "spin_in_other_methods": {"Hartree–Fock": 4}, "next_configuration_eV": 0.71, "starts_tried": 17}, {"distance_Å": 1.1, "screening": 0.00705, "electrons": "20 σ, 16 π, 4 δ", "spin": 0, "S²": 0.0, "highest_filled_level_eV": -3.12, "dipole_D": 2.56, "spin_in_other_methods": {"Hartree–Fock": 4}, "next_configuration_eV": 0.43, "starts_tried": 18}, {"distance_Å": 1.2, "screening": 0.00473, "electrons": "21 σ, 16 π, 3 δ", "spin": 2, "S²": 2.02, "highest_filled_level_eV": -3.88, "dipole_D": -0.87, "spin_in_other_methods": {"LDA": 0, "Hartree–Fock": 6, "MP2": 0}, "next_configuration_eV": 0.56, "starts_tried": 46}, {"distance_Å": 1.3, "screening": 0.00305, "electrons": "21 σ, 16 π, 3 δ", "spin": 2, "S²": 2.03, "highest_filled_level_eV": -4.15, "dipole_D": -0.32, "spin_in_other_methods": {"Hartree–Fock": 6, "MP2": 0}, "next_configuration_eV": 0.92, "starts_tried": 43}, {"distance_Å": 1.4, "screening": 0.00185, "electrons": "21 σ, 16 π, 3 δ", "spin": 2, "S²": 2.04, "highest_filled_level_eV": -3.96, "dipole_D": 0.28, "spin_in_other_methods": {"Hartree–Fock": 4}, "next_configuration_eV": 0.69, "starts_tried": 47}, {"distance_Å": 1.5, "screening": 0.000965, "electrons": "21 σ, 16 π, 3 δ", "spin": 2, "S²": 2.07, "highest_filled_level_eV": -3.83, "dipole_D": 0.81, "spin_in_other_methods": {"Hartree–Fock": 4}, "next_configuration_eV": 0.52, "starts_tried": 49}, {"distance_Å": 1.6, "screening": 0.000317, "electrons": "21 σ, 16 π, 3 δ", "spin": 2, "S²": 2.16, "highest_filled_level_eV": -3.88, "dipole_D": 1.2, "spin_in_other_methods": {"MP2": 0}, "next_configuration_eV": 0.26, "starts_tried": 51}, {"distance_Å": 1.8, "screening": -0.000537, "electrons": "22 σ, 16 π, 2 δ", "spin": 2, "S²": 2.6, "highest_filled_level_eV": -4.42, "dipole_D": 1.45, "spin_in_other_methods": {"MP2": 0}, "next_configuration_eV": 0.1, "starts_tried": 48}, {"distance_Å": 2.0, "screening": -0.000977, "electrons": "22 σ, 16 π, 2 δ", "spin": 2, "S²": 3.0, "highest_filled_level_eV": -4.53, "dipole_D": 1.76, "spin_in_other_methods": {"MP2": 6}, "next_configuration_eV": 0.11, "starts_tried": 41}]}, "convergence_with_the_basis": [{"distance_Å": 0.3, "r²SCAN_eV": {"double_zeta": 2970.9, "triple_zeta": 2936.2, "quadruple_zeta": 2934.1}, "triple_over_quadruple_in_%": 0.1}, {"distance_Å": 0.7, "r²SCAN_eV": {"double_zeta": 263.6, "triple_zeta": 260.2, "quadruple_zeta": 259.9}, "triple_over_quadruple_in_%": 0.1}, {"distance_Å": 1.1, "r²SCAN_eV": {"double_zeta": 34.1, "triple_zeta": 33.59, "quadruple_zeta": 33.54}, "triple_over_quadruple_in_%": 0.2}, {"distance_Å": 1.5, "r²SCAN_eV": {"double_zeta": 3.523, "triple_zeta": 3.371, "quadruple_zeta": 3.347}, "triple_over_quadruple_in_%": 0.7}], "against_VASP": {"about": "How close VASP's PAW files can come. These are other runs than those above: r²SCAN without spin and with Fermi smearing of 0.3 eV, for the pair and its atoms, so that both codes treat spin and occupations alike. The values are free energies. VASP had its PBE-made files, a cubic box of 11 Å and the stated cutoff. Its error is against PySCF with all electrons, and includes those of its frozen cores, its overlapping spheres, its cutoff and its box, and that of PySCF's basis. The box's reached 3.5% in tests with Cs, at 3 eV. VASP's error is given as a percentage only where the all-electron repulsion is over 3 eV. A null is a run that didn't converge or finish, as VASP's may not where its spheres overlap far.", "values": [{"distance_Å": 0.8, "all_electrons_eV": 152.6, "VASP_eV": {"Si and Fe at 400 eV": 44.1, "Si and Fe_pv at 400 eV": 58.16, "Si_sv_GW and Fe_sv_GW at 900 eV": 197.5}, "error_in_%": {"Si and Fe at 400 eV": -71.1, "Si and Fe_pv at 400 eV": -61.9, "Si_sv_GW and Fe_sv_GW at 900 eV": 29.4}}, {"distance_Å": 0.9, "all_electrons_eV": 88.67, "VASP_eV": {"Si and Fe at 400 eV": 31.24, "Si and Fe_pv at 400 eV": 38.91, "Si_sv_GW and Fe_sv_GW at 900 eV": 112.2}, "error_in_%": {"Si and Fe at 400 eV": -64.8, "Si and Fe_pv at 400 eV": -56.1, "Si_sv_GW and Fe_sv_GW at 900 eV": 26.5}}, {"distance_Å": 1.0, "all_electrons_eV": 51.7, "VASP_eV": {"Si and Fe at 400 eV": 23.08, "Si and Fe_pv at 400 eV": 27.75, "Si_sv_GW and Fe_sv_GW at 900 eV": 62.09}, "error_in_%": {"Si and Fe at 400 eV": -55.4, "Si and Fe_pv at 400 eV": -46.3, "Si_sv_GW and Fe_sv_GW at 900 eV": 20.1}}, {"distance_Å": 1.1, "all_electrons_eV": 30.33, "VASP_eV": {"Si and Fe at 400 eV": 17.04, "Si and Fe_pv at 400 eV": 20.06, "Si_sv_GW and Fe_sv_GW at 900 eV": 34.23}, "error_in_%": {"Si and Fe at 400 eV": -43.8, "Si and Fe_pv at 400 eV": -33.9, "Si_sv_GW and Fe_sv_GW at 900 eV": 12.8}}, {"distance_Å": 1.2, "all_electrons_eV": 17.62, "VASP_eV": {"Si and Fe at 400 eV": 11.99, "Si and Fe_pv at 400 eV": 13.93, "Si_sv_GW and Fe_sv_GW at 900 eV": 18.86}, "error_in_%": {"Si and Fe at 400 eV": -31.9, "Si and Fe_pv at 400 eV": -21.0, "Si_sv_GW and Fe_sv_GW at 900 eV": 7.1}}, {"distance_Å": 1.3, "all_electrons_eV": 9.589, "VASP_eV": {"Si and Fe at 400 eV": 7.559, "Si and Fe_pv at 400 eV": 8.72, "Si_sv_GW and Fe_sv_GW at 900 eV": 9.95}, "error_in_%": {"Si and Fe at 400 eV": -21.2, "Si and Fe_pv at 400 eV": -9.1, "Si_sv_GW and Fe_sv_GW at 900 eV": 3.8}}, {"distance_Å": 1.4, "all_electrons_eV": 4.271, "VASP_eV": {"Si and Fe at 400 eV": 3.761, "Si and Fe_pv at 400 eV": 4.369, "Si_sv_GW and Fe_sv_GW at 900 eV": 4.386}, "error_in_%": {"Si and Fe at 400 eV": -11.9, "Si and Fe_pv at 400 eV": 2.3, "Si_sv_GW and Fe_sv_GW at 900 eV": 2.7}}, {"distance_Å": 1.5, "all_electrons_eV": 0.748, "VASP_eV": {"Si and Fe at 400 eV": 0.746, "Si and Fe_pv at 400 eV": 1.005, "Si_sv_GW and Fe_sv_GW at 900 eV": 0.794}}, {"distance_Å": 1.6, "all_electrons_eV": -1.532, "VASP_eV": {"Si and Fe at 400 eV": -1.43, "Si and Fe_pv at 400 eV": -1.345, "Si_sv_GW and Fe_sv_GW at 900 eV": -1.511}}, {"distance_Å": 1.8, "all_electrons_eV": -3.751, "VASP_eV": {"Si and Fe at 400 eV": -3.691, "Si and Fe_pv at 400 eV": -3.681, "Si_sv_GW and Fe_sv_GW at 900 eV": -3.744}}, {"distance_Å": 2.0, "all_electrons_eV": -4.256, "VASP_eV": {"Si and Fe at 400 eV": -4.234, "Si and Fe_pv at 400 eV": -4.227, "Si_sv_GW and Fe_sv_GW at 900 eV": -4.253}}]}, "notes_on_the_results": {"doubts": ["CCSD(T) isn't given at 1.1 Å, where its two bases seem to have ended in unlike determinants.", "At 1.2, 1.3, 1.4, 1.5, 1.6, 1.8 Å MP2 is over 1.5 eV and over 10% from CCSD(T), so its second order isn't enough there."]}, "run_times": ["a free atom's levels in PySCF, in r²SCAN and then Hartree–Fock, to choose its frozen core, 2 runs (1 atoms): 2 to 9 s each on 16 vCPUs (AMD EPYC).", "all-electron runs of a free atom in PySCF: a search of its configurations in r²SCAN, and then LDA, PBE0, ωB97M-V, Hartree–Fock, MP2 and CCSD(T), 2 runs (1 atoms): 12 to 97 s each on 16 vCPUs (AMD EPYC).", "all-electron runs of the pair at each distance in PySCF: a search of its configurations in r²SCAN, and then LDA, PBE0, ωB97M-V, Hartree–Fock, MP2 and CCSD(T) (2 atoms): 7,895 s on 16 vCPUs (AMD EPYC).", "a search of the pair's configurations, in all-electron Hartree–Fock in PySCF (2 atoms): 613 s on 16 vCPUs (AMD EPYC).", "all-electron runs of a free atom in PySCF, from each high-spin filling of its s and d orbitals: r²SCAN, LDA, PBE0, ωB97M-V, Hartree–Fock, MP2 and CCSD(T) (1 atoms): 153 s on 16 vCPUs (AMD EPYC).", "all-electron r²SCAN single points without spin in PySCF, of the pair and its atoms (2 atoms): 99 s on 16 vCPUs (AMD EPYC)."]}